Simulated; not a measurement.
{"material": "amorphous Tb₀.₇Hf₀.₃O₁N₀.₄₃ on 4H-SiC", "family": "amorphous insulators on GaN and silicon carbide", "design": {"channel": "4H-SiC", "host": "Tb", "guest": "Hf", "share": 0.3, "nitrogen": 0.3}, "what": "one periodic stack of amorphous Tb₀.₇Hf₀.₃O₁N₀.₄₃ and 4H-SiC(0001), with two interfaces", "formula": "Hf12Tb28C120H24N20O48Si120", "method": "Quenched from the melt with the learned potential PET-MAD, and partly relaxed in r²SCAN (our DFT code) with the channel's inner planes held. The barriers use this stack's line-up, HSE06 edges for the channel, and dielectric-dependent PBE0 edges for the vibrating glass. The channel is two mirrored halves, whose backs are capped with hydrogen and face each other across a gap.", "check_against_measurements": {"summary": "Barriers for holes were compared with 18 photoemission values from three groups, mostly of simple oxides on GaN. A change of insulator within one group's values was 0.63 eV off, against 1.03 eV for predicting no change, but among the metal oxides alone it was hardly better than predicting no change. Barriers for electrons failed the same check (1.6 eV off, no better than no change), and oxynitrides, the interface's own dipole and the other properties are unchecked.", "properties": {"barrier for holes": {"bar": "missed, with an error in a change of 0.63 eV, where 0.5 was allowed and predicting no change gives 1.03", "least_change_taken_as_resolved": "0.65 eV"}}, "failed": {"barrier for electrons": "an error in a change of 1.63 eV, against a bar of 0.50 and 1.60 for predicting no change"}}, "known_limit": "Against 12 measured cases on GaN and SiC, ten of this method's conduction edges were within about 0.8 eV, as often high as low. MgO's was about 3 eV too low, and that of an oxide of Al and Ti 1.5 eV too high. So a change in the barrier for electrons between insulators was no better than predicting none. Where our DFT code holds a lanthanide's 4f shell in the core, it uses pslibrary's PAW files with an added f projector. That projector was set by agreement with VASP, so a repeat in VASP isn't wholly independent.", "caveats": ["The learned potential treated Tb as Y. DFT has Tb with its 4f shell in the core, so the edges leave out any 4f levels.", "By our own rule, a cell is partly crystallised if its cations' strongest Bragg peak is over half a perfect crystal's. Glassy ones have 0.15 to 0.4 of it, and some lie between.", "The hybrid's gaps of these glasses can miss those of real films by about 2 eV either way. Silica's is 9.9 eV against a measured 8.9 (Afanas'ev and Stesmans, 2000), and MgO's barriers on GaN are 2.3 eV for holes and 0.1 for electrons, against a measured 1.2 and 2.8 (Supardan and colleagues, 2019)."], "quench_ps": 13.8, "partly_crystallised": false, "strongest_bragg_peak_of_the_cations": 0.353, "barriers_ev": {"electrons": 0.126, "holes": 0.572}, "r2scan_gap_at_one_k_point_ev": 0.886, "largest_force_left_ev_angstrom": 0.082, "structure_from_learned_potential": {"lattice_angstrom": [[9.228, 5.328, 0.0], [-9.228, 5.328, 0.0], [0.0, 0.0, 45.741]], "sites_fractional": [["Si", 0.0011, 0.4998, 0.5998], ["Si", 0.1747, 0.8356, 0.5987], ["Si", 0.0006, 0.0034, 0.6003], ["Si", 0.17, 0.3364, 0.6], ["Si", 0.3321, 0.6646, 0.6018], ["Si", 0.3324, 0.1732, 0.5979], ["Si", 0.4999, 0.4993, 0.5971], ["Si", 0.6707, 0.8368, 0.5986], ["Si", 0.5053, 0.0011, 0.5926], ["Si", 0.6565, 0.3222, 0.6013], ["Si", 0.8351, 0.6625, 0.6009], ["Si", 0.8351, 0.1683, 0.599], ["C", 0.1687, 0.6674, 0.5858], ["C", 0.3373, 0.0043, 0.585], ["C", 0.1642, 0.1674, 0.5852], ["C", 0.334, 0.5023, 0.5851], ["C", 0.4996, 0.8297, 0.5856], ["C", 0.5001, 0.3334, 0.5841], ["C", 0.6708, 0.669, 0.5858], ["C", 0.8354, 0.0019, 0.585], ["C", 0.6707, 0.1673, 0.5839], ["C", 0.83, 0.4945, 0.5868], ["C", 0.0036, 0.8345, 0.587], ["C", 0.0018, 0.3342, 0.5858], ["Si", 0.1666, 0.6662, 0.5445], ["Si", 0.3337, 0.0008, 0.5433], ["Si", 0.1658, 0.1671, 0.5442], ["Si", 0.3327, 0.5003, 0.5442], ["Si", 0.4996, 0.8318, 0.5437], ["Si", 0.5003, 0.3335, 0.5437], ["Si", 0.668, 0.6672, 0.5443], ["Si", 0.8343, 0.0005, 0.544], ["Si", 0.6681, 0.1677, 0.5432], ["Si", 0.8323, 0.4989, 0.545], ["Si", 0.0002, 0.8332, 0.5448], ["Si", 0.0004, 0.3335, 0.5445], ["C", 0.1667, 0.5, 0.5304], ["C", 0.3333, 0.8333, 0.5304], ["C", 0.1667, 1.0, 0.5304], ["C", 0.3333, 0.3333, 0.5304], ["C", 0.5, 0.6667, 0.5304], ["C", 0.5, 0.1667, 0.5304], ["C", 0.6667, 0.5, 0.5304], ["C", 0.8333, 0.8333, 0.5304], ["C", 0.6667, 1.0, 0.5304], ["C", 0.8333, 0.3333, 0.5304], ["C", 0.0, 0.6667, 0.5304], ["C", 0.0, 0.1667, 0.5304], ["Si", 0.1667, 0.5, 0.489], ["Si", 0.3333, 0.8333, 0.489], ["Si", 0.1667, 1.0, 0.489], ["Si", 0.3333, 0.3333, 0.489], ["Si", 0.5, 0.6667, 0.489], ["Si", 0.5, 0.1667, 0.489], ["Si", 0.6667, 0.5, 0.489], ["Si", 0.8333, 0.8333, 0.489], ["Si", 0.6667, 1.0, 0.489], ["Si", 0.8333, 0.3333, 0.489], ["Si", 0.0, 0.6667, 0.489], ["Si", 0.0, 0.1667, 0.489], ["C", 0.1667, 0.6667, 0.4752], ["C", 0.3333, 0.0, 0.4752], ["C", 0.1667, 0.1667, 0.4752], ["C", 0.3333, 0.5, 0.4752], ["C", 0.5, 0.8333, 0.4752], ["C", 0.5, 0.3333, 0.4752], ["C", 0.6667, 0.6667, 0.4752], ["C", 0.8333, 0.0, 0.4752], ["C", 0.6667, 0.1667, 0.4752], ["C", 0.8333, 0.5, 0.4752], ["C", 0.0, 0.8333, 0.4752], ["C", 0.0, 0.3333, 0.4752], ["Si", 0.1667, 0.6667, 0.434], ["Si", 0.3333, 0.0, 0.434], ["Si", 0.1667, 0.1667, 0.434], ["Si", 0.3333, 0.5, 0.434], ["Si", 0.5, 0.8333, 0.434], ["Si", 0.5, 0.3333, 0.434], ["Si", 0.6667, 0.6667, 0.434], ["Si", 0.8333, 0.0, 0.434], ["Si", 0.6667, 0.1667, 0.434], ["Si", 0.8333, 0.5, 0.434], ["Si", 0.0, 0.8333, 0.434], ["Si", 0.0, 0.3333, 0.434], ["C", 1.0, 0.5, 0.4203], ["C", 0.1667, 0.8333, 0.4203], ["C", 0.0, 0.0, 0.4203], ["C", 0.1667, 0.3333, 0.4203], ["C", 0.3333, 0.6667, 0.4203], ["C", 0.3333, 0.1667, 0.4203], ["C", 0.5, 0.5, 0.4203], ["C", 0.6667, 0.8333, 0.4203], ["C", 0.5, 1.0, 0.4203], ["C", 0.6667, 0.3333, 0.4203], ["C", 0.8333, 0.6667, 0.4203], ["C", 0.8333, 0.1667, 0.4203], ["Si", 1.0, 0.5, 0.3789], ["Si", 0.1667, 0.8333, 0.3789], ["Si", 0.0, 0.0, 0.3789], ["Si", 0.1667, 0.3333, 0.3789], ["Si", 0.3333, 0.6667, 0.3789], ["Si", 0.3333, 0.1667, 0.3789], ["Si", 0.5, 0.5, 0.3789], ["Si", 0.6667, 0.8333, 0.3789], ["Si", 0.5, 1.0, 0.3789], ["Si", 0.6667, 0.3333, 0.3789], ["Si", 0.8333, 0.6667, 0.3789], ["Si", 0.8333, 0.1667, 0.3789], ["C", 0.1667, 0.6667, 0.3651], ["C", 0.3333, 0.0, 0.3651], ["C", 0.1667, 0.1667, 0.3651], ["C", 0.3333, 0.5, 0.3651], ["C", 0.5, 0.8333, 0.3651], ["C", 0.5, 0.3333, 0.3651], ["C", 0.6667, 0.6667, 0.3651], ["C", 0.8333, 0.0, 0.3651], ["C", 0.6667, 0.1667, 0.3651], ["C", 0.8333, 0.5, 0.3651], ["C", 0.0, 0.8333, 0.3651], ["C", 0.0, 0.3333, 0.3651], ["H", 0.1667, 0.6667, 0.3418], ["H", 0.3333, 0.0, 0.3418], ["H", 0.1667, 0.1667, 0.3418], ["H", 0.3333, 0.5, 0.3418], ["H", 0.5, 0.8333, 0.3418], ["H", 0.5, 0.3333, 0.3418], ["H", 0.6667, 0.6667, 0.3418], ["H", 0.8333, 0.0, 0.3418], ["H", 0.6667, 0.1667, 0.3418], ["H", 0.8333, 0.5, 0.3418], ["H", 0.0, 0.8333, 0.3418], ["H", 0.0, 0.3333, 0.3418], ["Si", 0.9957, 0.5016, 0.9993], ["Si", 0.1636, 0.8349, 0.0001], ["Si", 0.9983, 0.0081, 0.001], ["Si", 0.1598, 0.3323, 0.0], ["Si", 0.3325, 0.6744, 0.9985], ["Si", 0.3277, 0.1643, 0.9997], ["Si", 0.4961, 0.4993, 1.0], ["Si", 0.675, 0.8404, 0.001], ["Si", 0.4975, 0.0024, 0.9999], ["Si", 0.6618, 0.3318, 0.9973], ["Si", 0.831, 0.6659, 0.9986], ["Si", 0.8242, 0.1634, 0.9992], ["C", 0.1638, 0.6681, 0.0132], ["C", 0.33, 0.9996, 0.0137], ["C", 0.1659, 0.17, 0.0141], ["C", 0.3295, 0.5026, 0.0122], ["C", 0.5019, 0.8366, 0.013], ["C", 0.4965, 0.3327, 0.0127], ["C", 0.6648, 0.6659, 0.0132], ["C", 0.8343, 0.0051, 0.0153], ["C", 0.6619, 0.1683, 0.0134], ["C", 0.8289, 0.4993, 0.0125], ["C", 0.9964, 0.836, 0.0125], ["C", 0.9942, 0.3337, 0.013], ["Si", 0.1663, 0.6668, 0.0548], ["Si", 0.3329, 0.9999, 0.0551], ["Si", 0.1667, 0.1675, 0.0553], ["Si", 0.3326, 0.5006, 0.0545], ["Si", 0.5003, 0.834, 0.0548], ["Si", 0.4998, 0.3332, 0.0546], ["Si", 0.6665, 0.6661, 0.0549], ["Si", 0.8336, 0.0012, 0.0557], ["Si", 0.6659, 0.1673, 0.0547], ["Si", 0.8322, 0.4994, 0.0544], ["Si", 0.9991, 0.8336, 0.0547], ["Si", 0.9987, 0.3334, 0.0547], ["C", 0.1667, 0.5, 0.0687], ["C", 0.3333, 0.8333, 0.0687], ["C", 0.1667, 1.0, 0.0687], ["C", 0.3333, 0.3333, 0.0687], ["C", 0.5, 0.6667, 0.0687], ["C", 0.5, 0.1667, 0.0687], ["C", 0.6667, 0.5, 0.0687], ["C", 0.8333, 0.8333, 0.0687], ["C", 0.6667, 1.0, 0.0687], ["C", 0.8333, 0.3333, 0.0687], ["C", 0.0, 0.6667, 0.0687], ["C", 0.0, 0.1667, 0.0687], ["Si", 0.1667, 0.5, 0.1101], ["Si", 0.3333, 0.8333, 0.1101], ["Si", 0.1667, 1.0, 0.1101], ["Si", 0.3333, 0.3333, 0.1101], ["Si", 0.5, 0.6667, 0.1101], ["Si", 0.5, 0.1667, 0.1101], ["Si", 0.6667, 0.5, 0.1101], ["Si", 0.8333, 0.8333, 0.1101], ["Si", 0.6667, 1.0, 0.1101], ["Si", 0.8333, 0.3333, 0.1101], ["Si", 0.0, 0.6667, 0.1101], ["Si", 0.0, 0.1667, 0.1101], ["C", 0.1667, 0.6667, 0.1239], ["C", 0.3333, 0.0, 0.1239], ["C", 0.1667, 0.1667, 0.1239], ["C", 0.3333, 0.5, 0.1239], ["C", 0.5, 0.8333, 0.1239], ["C", 0.5, 0.3333, 0.1239], ["C", 0.6667, 0.6667, 0.1239], ["C", 0.8333, 0.0, 0.1239], ["C", 0.6667, 0.1667, 0.1239], ["C", 0.8333, 0.5, 0.1239], ["C", 0.0, 0.8333, 0.1239], ["C", 0.0, 0.3333, 0.1239], ["Si", 0.1667, 0.6667, 0.1651], ["Si", 0.3333, 0.0, 0.1651], ["Si", 0.1667, 0.1667, 0.1651], ["Si", 0.3333, 0.5, 0.1651], ["Si", 0.5, 0.8333, 0.1651], ["Si", 0.5, 0.3333, 0.1651], ["Si", 0.6667, 0.6667, 0.1651], ["Si", 0.8333, 0.0, 0.1651], ["Si", 0.6667, 0.1667, 0.1651], ["Si", 0.8333, 0.5, 0.1651], ["Si", 0.0, 0.8333, 0.1651], ["Si", 0.0, 0.3333, 0.1651], ["C", 1.0, 0.5, 0.1788], ["C", 0.1667, 0.8333, 0.1788], ["C", 0.0, 0.0, 0.1788], ["C", 0.1667, 0.3333, 0.1788], ["C", 0.3333, 0.6667, 0.1788], ["C", 0.3333, 0.1667, 0.1788], ["C", 0.5, 0.5, 0.1788], ["C", 0.6667, 0.8333, 0.1788], ["C", 0.5, 1.0, 0.1788], ["C", 0.6667, 0.3333, 0.1788], ["C", 0.8333, 0.6667, 0.1788], ["C", 0.8333, 0.1667, 0.1788], ["Si", 1.0, 0.5, 0.2202], ["Si", 0.1667, 0.8333, 0.2202], ["Si", 0.0, 0.0, 0.2202], ["Si", 0.1667, 0.3333, 0.2202], ["Si", 0.3333, 0.6667, 0.2202], ["Si", 0.3333, 0.1667, 0.2202], ["Si", 0.5, 0.5, 0.2202], ["Si", 0.6667, 0.8333, 0.2202], ["Si", 0.5, 1.0, 0.2202], ["Si", 0.6667, 0.3333, 0.2202], ["Si", 0.8333, 0.6667, 0.2202], ["Si", 0.8333, 0.1667, 0.2202], ["C", 0.1667, 0.6667, 0.234], ["C", 0.3333, 0.0, 0.234], ["C", 0.1667, 0.1667, 0.234], ["C", 0.3333, 0.5, 0.234], ["C", 0.5, 0.8333, 0.234], ["C", 0.5, 0.3333, 0.234], ["C", 0.6667, 0.6667, 0.234], ["C", 0.8333, 0.0, 0.234], ["C", 0.6667, 0.1667, 0.234], ["C", 0.8333, 0.5, 0.234], ["C", 0.0, 0.8333, 0.234], ["C", 0.0, 0.3333, 0.234], ["H", 0.1667, 0.6667, 0.2574], ["H", 0.3333, 0.0, 0.2574], ["H", 0.1667, 0.1667, 0.2574], ["H", 0.3333, 0.5, 0.2574], ["H", 0.5, 0.8333, 0.2574], ["H", 0.5, 0.3333, 0.2574], ["H", 0.6667, 0.6667, 0.2574], ["H", 0.8333, 0.0, 0.2574], ["H", 0.6667, 0.1667, 0.2574], ["H", 0.8333, 0.5, 0.2574], ["H", 0.0, 0.8333, 0.2574], ["H", 0.0, 0.3333, 0.2574], ["O", 0.9364, 0.0067, 0.9061], ["O", 0.1046, 0.2633, 0.8422], ["Tb", 0.6487, 0.6571, 0.6619], ["O", 0.6137, 0.8757, 0.8535], ["Tb", 0.5909, 0.5401, 0.7329], ["N", 0.8692, 0.2943, 0.9137], ["Tb", 0.5523, 0.3082, 0.7915], ["O", 0.0076, 0.5003, 0.6353], ["N", 0.112, 0.9439, 0.8396], ["O", 0.2117, 0.9554, 0.9062], ["O", 0.3199, 0.8547, 0.8517], ["Tb", 0.5276, 0.1876, 0.7235], ["O", 0.7168, 0.8436, 0.6906], ["N", 0.2277, 0.6817, 0.9029], ["Tb", 0.4321, 0.0992, 0.8726], ["Tb", 0.299, 0.9439, 0.8079], ["N", 0.8436, 0.6596, 0.6389], ["Tb", 0.7367, 0.5209, 0.8465], ["O", 0.6348, 0.4691, 0.6894], ["Tb", 0.1666, 0.4836, 0.6681], ["O", 0.1132, 0.7571, 0.7752], ["N", 0.5839, 0.7907, 0.7458], ["Hf", 0.6779, 0.0634, 0.8322], ["O", 0.7161, 0.4273, 0.7475], ["O", 0.8366, 0.7329, 0.7621], ["O", 0.3244, 0.1725, 0.6329], ["Hf", 0.137, 0.1, 0.7032], ["O", 0.8501, 0.248, 0.8393], ["N", 0.0033, 0.4514, 0.7648], ["Hf", 0.661, 0.1544, 0.9334], ["O", 0.0061, 0.1719, 0.762], ["Hf", 0.2407, 0.2495, 0.7671], ["Tb", 0.1285, 0.121, 0.8729], ["Hf", 0.3315, 0.3905, 0.8309], ["O", 0.5873, 0.2759, 0.9029], ["O", 0.9965, 0.5098, 0.9628], ["Tb", 0.8345, 0.906, 0.7349], ["N", 0.7415, 0.9927, 0.7971], ["Tb", 0.0026, 0.866, 0.9374], ["O", 0.9277, 0.095, 0.7013], ["Tb", 0.4818, 0.7908, 0.7025], ["O", 0.5448, 0.685, 0.8971], ["Tb", 0.387, 0.3431, 0.6687], ["O", 0.4098, 0.805, 0.7942], ["O", 0.8414, 0.6661, 0.9623], ["Hf", 0.8331, 0.0179, 0.6619], ["O", 0.1372, 0.0445, 0.7449], ["O", 0.8261, 0.1594, 0.6347], ["O", 0.5327, 0.0112, 0.6892], ["Tb", 0.7624, 0.8184, 0.8808], ["Tb", 0.0963, 0.7682, 0.872], ["Hf", 0.4115, 0.7596, 0.8759], ["N", 0.8045, 0.1428, 0.9625], ["O", 0.493, 0.4986, 0.9629], ["Tb", 0.9962, 0.2926, 0.7994], ["N", 0.3312, 0.1207, 0.6913], ["N", 0.7794, 0.7434, 0.837], ["O", 0.6737, 0.8478, 0.6345], ["Tb", 0.5681, 0.7109, 0.815], ["O", 0.001, 0.028, 0.9648], ["O", 0.1427, 0.3218, 0.9637], ["Tb", 0.9404, 0.8891, 0.8072], ["O", 0.4894, 0.0037, 0.9635], ["O", 0.4463, 0.575, 0.6895], ["N", 0.627, 0.2792, 0.6371], ["Tb", 0.1924, 0.8689, 0.7322], ["O", 0.8753, 0.7033, 0.9014], ["Tb", 0.8079, 0.4413, 0.663], ["O", 0.1816, 0.3451, 0.6353], ["N", 0.5044, 0.962, 0.9052], ["O", 0.1641, 0.8401, 0.9636], ["Tb", 0.9217, 0.2769, 0.7293], ["Hf", 0.3245, 0.8612, 0.9334], ["Tb", 0.2419, 0.6161, 0.7673], ["O", 0.2622, 0.7091, 0.7213], ["O", 0.6969, 0.1344, 0.7417], ["Hf", 0.0222, 0.8394, 0.6551], ["O", 0.9534, 0.4058, 0.6911], ["Hf", 0.5778, 0.954, 0.7676], ["O", 0.1999, 0.8569, 0.6348], ["Tb", 0.4321, 0.0579, 0.6537], ["O", 0.7931, 0.4636, 0.8062], ["N", 0.4299, 0.3254, 0.7458], ["Tb", 0.0005, 0.3734, 0.873], ["Tb", 0.5318, 0.6996, 0.9429], ["O", 0.1324, 0.3113, 0.9054], ["O", 0.703, 0.8483, 0.9659], ["N", 0.6524, 0.3245, 0.9589], ["Tb", 0.4541, 0.3129, 0.9356], ["O", 0.9464, 0.5409, 0.8631], ["N", 0.5266, 0.1216, 0.8239], ["Tb", 0.162, 0.5027, 0.936], ["O", 0.317, 0.1557, 0.964], ["O", 0.1942, 0.3076, 0.694], ["Hf", 0.9699, 0.171, 0.9359], ["O", 0.4086, 0.0144, 0.7566], ["O", 0.3034, 0.1862, 0.8015], ["Hf", 0.8943, 0.5609, 0.7708], ["O", 0.3546, 0.2622, 0.8668], ["N", 0.9881, 0.9988, 0.6388], ["O", 0.499, 0.4959, 0.6322], ["N", 0.0172, 0.8654, 0.6978], ["O", 0.3276, 0.6649, 0.6371], ["N", 0.5389, 0.4772, 0.817], ["Tb", 0.8327, 0.4929, 0.9303], ["N", 0.2485, 0.4238, 0.79], ["O", 0.3728, 0.5908, 0.8462], ["N", 0.3346, 0.6912, 0.9605]]}, "structure_after_r2scan": {"lattice_angstrom": [[9.228, 5.328, 0.0], [-9.228, 5.328, 0.0], [0.0, 0.0, 45.741]], "sites_fractional": [["Si", 0.0025, 0.4987, 0.6001], ["Si", 0.1753, 0.8334, 0.5987], ["Si", 0.0006, 0.002, 0.6008], ["Si", 0.1703, 0.3348, 0.6002], ["Si", 0.332, 0.663, 0.6021], ["Si", 0.3319, 0.1723, 0.5984], ["Si", 0.4998, 0.4989, 0.5975], ["Si", 0.6711, 0.8365, 0.5991], ["Si", 0.5053, 0.0006, 0.5897], ["Si", 0.6546, 0.3205, 0.6017], ["Si", 0.8361, 0.6607, 0.6013], ["Si", 0.8364, 0.1677, 0.5994], ["C", 0.1691, 0.6661, 0.5858], ["C", 0.3375, 0.0033, 0.5851], ["C", 0.1643, 0.166, 0.5854], ["C", 0.3342, 0.5014, 0.5853], ["C", 0.4998, 0.8298, 0.5861], ["C", 0.4993, 0.3326, 0.5844], ["C", 0.6711, 0.6685, 0.5862], ["C", 0.8355, 0.0011, 0.5854], ["C", 0.6713, 0.1669, 0.5842], ["C", 0.8303, 0.4928, 0.5871], ["C", 0.0043, 0.8335, 0.5873], ["C", 0.0023, 0.3333, 0.5859], ["Si", 0.1664, 0.6655, 0.5446], ["Si", 0.3335, 0.0008, 0.543], ["Si", 0.1658, 0.1671, 0.5444], ["Si", 0.3324, 0.4999, 0.5444], ["Si", 0.4996, 0.8314, 0.5434], ["Si", 0.5001, 0.3337, 0.544], ["Si", 0.6684, 0.6671, 0.5446], ["Si", 0.8347, 0.0004, 0.5443], ["Si", 0.6686, 0.168, 0.543], ["Si", 0.832, 0.4984, 0.5453], ["Si", 0.0002, 0.8328, 0.545], ["Si", 0.0007, 0.3332, 0.5446], ["C", 0.1667, 0.5, 0.5304], ["C", 0.3333, 0.8333, 0.5304], ["C", 0.1667, 1.0, 0.5304], ["C", 0.3333, 0.3333, 0.5304], ["C", 0.5, 0.6667, 0.5304], ["C", 0.5, 0.1667, 0.5304], ["C", 0.6667, 0.5, 0.5304], ["C", 0.8333, 0.8333, 0.5304], ["C", 0.6667, 1.0, 0.5304], ["C", 0.8333, 0.3333, 0.5304], ["C", 0.0, 0.6667, 0.5304], ["C", 0.0, 0.1667, 0.5304], ["Si", 0.1667, 0.5, 0.489], ["Si", 0.3333, 0.8333, 0.489], ["Si", 0.1667, 1.0, 0.489], ["Si", 0.3333, 0.3333, 0.489], ["Si", 0.5, 0.6667, 0.489], ["Si", 0.5, 0.1667, 0.489], ["Si", 0.6667, 0.5, 0.489], ["Si", 0.8333, 0.8333, 0.489], ["Si", 0.6667, 1.0, 0.489], ["Si", 0.8333, 0.3333, 0.489], ["Si", 0.0, 0.6667, 0.489], ["Si", 0.0, 0.1667, 0.489], ["C", 0.1667, 0.6667, 0.4752], ["C", 0.3333, 0.0, 0.4752], ["C", 0.1667, 0.1667, 0.4752], ["C", 0.3333, 0.5, 0.4752], ["C", 0.5, 0.8333, 0.4752], ["C", 0.5, 0.3333, 0.4752], ["C", 0.6667, 0.6667, 0.4752], ["C", 0.8333, 0.0, 0.4752], ["C", 0.6667, 0.1667, 0.4752], ["C", 0.8333, 0.5, 0.4752], ["C", 0.0, 0.8333, 0.4752], ["C", 0.0, 0.3333, 0.4752], ["Si", 0.1667, 0.6667, 0.434], ["Si", 0.3333, 0.0, 0.434], ["Si", 0.1667, 0.1667, 0.434], ["Si", 0.3333, 0.5, 0.434], ["Si", 0.5, 0.8333, 0.434], ["Si", 0.5, 0.3333, 0.434], ["Si", 0.6667, 0.6667, 0.434], ["Si", 0.8333, 0.0, 0.434], ["Si", 0.6667, 0.1667, 0.434], ["Si", 0.8333, 0.5, 0.434], ["Si", 0.0, 0.8333, 0.434], ["Si", 0.0, 0.3333, 0.434], ["C", 1.0, 0.5, 0.4203], ["C", 0.1667, 0.8333, 0.4203], ["C", 0.0, 0.0, 0.4203], ["C", 0.1667, 0.3333, 0.4203], ["C", 0.3333, 0.6667, 0.4203], ["C", 0.3333, 0.1667, 0.4203], ["C", 0.5, 0.5, 0.4203], ["C", 0.6667, 0.8333, 0.4203], ["C", 0.5, 1.0, 0.4203], ["C", 0.6667, 0.3333, 0.4203], ["C", 0.8333, 0.6667, 0.4203], ["C", 0.8333, 0.1667, 0.4203], ["Si", 1.0, 0.5, 0.3789], ["Si", 0.1667, 0.8333, 0.3789], ["Si", 0.0, 0.0, 0.3789], ["Si", 0.1667, 0.3333, 0.3789], ["Si", 0.3333, 0.6667, 0.3789], ["Si", 0.3333, 0.1667, 0.3789], ["Si", 0.5, 0.5, 0.3789], ["Si", 0.6667, 0.8333, 0.3789], ["Si", 0.5, 1.0, 0.3789], ["Si", 0.6667, 0.3333, 0.3789], ["Si", 0.8333, 0.6667, 0.3789], ["Si", 0.8333, 0.1667, 0.3789], ["C", 0.1667, 0.6667, 0.3651], ["C", 0.3333, 0.0, 0.3651], ["C", 0.1667, 0.1667, 0.3651], ["C", 0.3333, 0.5, 0.3651], ["C", 0.5, 0.8333, 0.3651], ["C", 0.5, 0.3333, 0.3651], ["C", 0.6667, 0.6667, 0.3651], ["C", 0.8333, 0.0, 0.3651], ["C", 0.6667, 0.1667, 0.3651], ["C", 0.8333, 0.5, 0.3651], ["C", 0.0, 0.8333, 0.3651], ["C", 0.0, 0.3333, 0.3651], ["H", 0.1667, 0.6667, 0.3418], ["H", 0.3333, 0.0, 0.3418], ["H", 0.1667, 0.1667, 0.3418], ["H", 0.3333, 0.5, 0.3418], ["H", 0.5, 0.8333, 0.3418], ["H", 0.5, 0.3333, 0.3418], ["H", 0.6667, 0.6667, 0.3418], ["H", 0.8333, 0.0, 0.3418], ["H", 0.6667, 0.1667, 0.3418], ["H", 0.8333, 0.5, 0.3418], ["H", 0.0, 0.8333, 0.3418], ["H", 0.0, 0.3333, 0.3418], ["Si", 0.9962, 0.5002, 0.9997], ["Si", 0.1652, 0.8335, 0.0005], ["Si", 0.9987, 0.0059, 0.0016], ["Si", 0.1603, 0.3305, 0.0009], ["Si", 0.3326, 0.6723, 0.9991], ["Si", 0.3282, 0.1632, 0.9999], ["Si", 0.496, 0.4966, 0.0003], ["Si", 0.6752, 0.8385, 0.0013], ["Si", 0.4984, 0.001, 0.0003], ["Si", 0.6624, 0.3301, 0.9974], ["Si", 0.8313, 0.6638, 0.9988], ["Si", 0.8252, 0.1612, 0.9998], ["C", 0.1641, 0.6667, 0.0136], ["C", 0.3311, 0.9988, 0.0139], ["C", 0.1664, 0.1682, 0.0146], ["C", 0.3301, 0.5009, 0.0126], ["C", 0.5024, 0.8353, 0.0133], ["C", 0.4971, 0.3312, 0.013], ["C", 0.6648, 0.664, 0.0133], ["C", 0.8344, 0.0027, 0.0157], ["C", 0.6627, 0.1669, 0.0137], ["C", 0.8294, 0.4978, 0.0129], ["C", 0.9974, 0.8342, 0.0128], ["C", 0.9949, 0.3325, 0.0135], ["Si", 0.1663, 0.6665, 0.0549], ["Si", 0.3331, 0.9999, 0.055], ["Si", 0.1668, 0.1671, 0.0554], ["Si", 0.3327, 0.5003, 0.0546], ["Si", 0.5005, 0.8338, 0.0548], ["Si", 0.4998, 0.3328, 0.0546], ["Si", 0.6664, 0.6657, 0.0548], ["Si", 0.8335, 0.0007, 0.0558], ["Si", 0.666, 0.167, 0.0548], ["Si", 0.8321, 0.499, 0.0544], ["Si", 0.9993, 0.8332, 0.0547], ["Si", 0.9986, 0.333, 0.0548], ["C", 0.1667, 0.5, 0.0687], ["C", 0.3333, 0.8333, 0.0687], ["C", 0.1667, 1.0, 0.0687], ["C", 0.3333, 0.3333, 0.0687], ["C", 0.5, 0.6667, 0.0687], ["C", 0.5, 0.1667, 0.0687], ["C", 0.6667, 0.5, 0.0687], ["C", 0.8333, 0.8333, 0.0687], ["C", 0.6667, 1.0, 0.0687], ["C", 0.8333, 0.3333, 0.0687], ["C", 0.0, 0.6667, 0.0687], ["C", 0.0, 0.1667, 0.0687], ["Si", 0.1667, 0.5, 0.1101], ["Si", 0.3333, 0.8333, 0.1101], ["Si", 0.1667, 1.0, 0.1101], ["Si", 0.3333, 0.3333, 0.1101], ["Si", 0.5, 0.6667, 0.1101], ["Si", 0.5, 0.1667, 0.1101], ["Si", 0.6667, 0.5, 0.1101], ["Si", 0.8333, 0.8333, 0.1101], ["Si", 0.6667, 1.0, 0.1101], ["Si", 0.8333, 0.3333, 0.1101], ["Si", 0.0, 0.6667, 0.1101], ["Si", 0.0, 0.1667, 0.1101], ["C", 0.1667, 0.6667, 0.1239], ["C", 0.3333, 0.0, 0.1239], ["C", 0.1667, 0.1667, 0.1239], ["C", 0.3333, 0.5, 0.1239], ["C", 0.5, 0.8333, 0.1239], ["C", 0.5, 0.3333, 0.1239], ["C", 0.6667, 0.6667, 0.1239], ["C", 0.8333, 0.0, 0.1239], ["C", 0.6667, 0.1667, 0.1239], ["C", 0.8333, 0.5, 0.1239], ["C", 0.0, 0.8333, 0.1239], ["C", 0.0, 0.3333, 0.1239], ["Si", 0.1667, 0.6667, 0.1651], ["Si", 0.3333, 0.0, 0.1651], ["Si", 0.1667, 0.1667, 0.1651], ["Si", 0.3333, 0.5, 0.1651], ["Si", 0.5, 0.8333, 0.1651], ["Si", 0.5, 0.3333, 0.1651], ["Si", 0.6667, 0.6667, 0.1651], ["Si", 0.8333, 0.0, 0.1651], ["Si", 0.6667, 0.1667, 0.1651], ["Si", 0.8333, 0.5, 0.1651], ["Si", 0.0, 0.8333, 0.1651], ["Si", 0.0, 0.3333, 0.1651], ["C", 1.0, 0.5, 0.1788], ["C", 0.1667, 0.8333, 0.1788], ["C", 0.0, 0.0, 0.1788], ["C", 0.1667, 0.3333, 0.1788], ["C", 0.3333, 0.6667, 0.1788], ["C", 0.3333, 0.1667, 0.1788], ["C", 0.5, 0.5, 0.1788], ["C", 0.6667, 0.8333, 0.1788], ["C", 0.5, 1.0, 0.1788], ["C", 0.6667, 0.3333, 0.1788], ["C", 0.8333, 0.6667, 0.1788], ["C", 0.8333, 0.1667, 0.1788], ["Si", 1.0, 0.5, 0.2202], ["Si", 0.1667, 0.8333, 0.2202], ["Si", 0.0, 0.0, 0.2202], ["Si", 0.1667, 0.3333, 0.2202], ["Si", 0.3333, 0.6667, 0.2202], ["Si", 0.3333, 0.1667, 0.2202], ["Si", 0.5, 0.5, 0.2202], ["Si", 0.6667, 0.8333, 0.2202], ["Si", 0.5, 1.0, 0.2202], ["Si", 0.6667, 0.3333, 0.2202], ["Si", 0.8333, 0.6667, 0.2202], ["Si", 0.8333, 0.1667, 0.2202], ["C", 0.1667, 0.6667, 0.234], ["C", 0.3333, 0.0, 0.234], ["C", 0.1667, 0.1667, 0.234], ["C", 0.3333, 0.5, 0.234], ["C", 0.5, 0.8333, 0.234], ["C", 0.5, 0.3333, 0.234], ["C", 0.6667, 0.6667, 0.234], ["C", 0.8333, 0.0, 0.234], ["C", 0.6667, 0.1667, 0.234], ["C", 0.8333, 0.5, 0.234], ["C", 0.0, 0.8333, 0.234], ["C", 0.0, 0.3333, 0.234], ["H", 0.1667, 0.6667, 0.2574], ["H", 0.3333, 0.0, 0.2574], ["H", 0.1667, 0.1667, 0.2574], ["H", 0.3333, 0.5, 0.2574], ["H", 0.5, 0.8333, 0.2574], ["H", 0.5, 0.3333, 0.2574], ["H", 0.6667, 0.6667, 0.2574], ["H", 0.8333, 0.0, 0.2574], ["H", 0.6667, 0.1667, 0.2574], ["H", 0.8333, 0.5, 0.2574], ["H", 0.0, 0.8333, 0.2574], ["H", 0.0, 0.3333, 0.2574], ["O", 0.9405, 0.0031, 0.9074], ["O", 0.1083, 0.2519, 0.8429], ["Tb", 0.655, 0.6583, 0.662], ["O", 0.6135, 0.8693, 0.8544], ["Tb", 0.5993, 0.5388, 0.7328], ["N", 0.8819, 0.2945, 0.9157], ["Tb", 0.5646, 0.3096, 0.7922], ["O", 0.0125, 0.4996, 0.6356], ["N", 0.115, 0.9383, 0.84], ["O", 0.2154, 0.9522, 0.9068], ["O", 0.3227, 0.8487, 0.8518], ["Tb", 0.5385, 0.1838, 0.724], ["O", 0.7256, 0.8462, 0.6911], ["N", 0.2321, 0.6804, 0.9034], ["Tb", 0.4404, 0.0963, 0.8733], ["Tb", 0.3022, 0.9405, 0.8084], ["N", 0.8469, 0.656, 0.6392], ["Tb", 0.7384, 0.517, 0.8491], ["O", 0.6414, 0.4638, 0.6898], ["Tb", 0.1726, 0.4816, 0.6683], ["O", 0.1277, 0.7488, 0.7753], ["N", 0.5928, 0.784, 0.7471], ["Hf", 0.6803, 0.0561, 0.8329], ["O", 0.7272, 0.4296, 0.7492], ["O", 0.8582, 0.7407, 0.7647], ["O", 0.3225, 0.1667, 0.6334], ["Hf", 0.1463, 0.096, 0.7028], ["O", 0.8536, 0.2363, 0.8411], ["N", 0.0083, 0.4438, 0.7667], ["Hf", 0.6658, 0.1516, 0.934], ["O", 0.009, 0.1571, 0.7625], ["Hf", 0.2489, 0.2431, 0.7674], ["Tb", 0.1341, 0.113, 0.8745], ["Hf", 0.334, 0.3811, 0.8317], ["O", 0.602, 0.2777, 0.9031], ["O", 0.9968, 0.5076, 0.9634], ["Tb", 0.8478, 0.9079, 0.7356], ["N", 0.7485, 0.987, 0.7984], ["Tb", 0.0038, 0.8621, 0.9382], ["O", 0.94, 0.0956, 0.7009], ["Tb", 0.4907, 0.7881, 0.7035], ["O", 0.5436, 0.6738, 0.8972], ["Tb", 0.3999, 0.3413, 0.6689], ["O", 0.4188, 0.8006, 0.7951], ["O", 0.8411, 0.6621, 0.9627], ["Hf", 0.8367, 0.0193, 0.6622], ["O", 0.1502, 0.0428, 0.7441], ["O", 0.8282, 0.1611, 0.6351], ["O", 0.5427, 0.0107, 0.6895], ["Tb", 0.7634, 0.8161, 0.8821], ["Tb", 0.0996, 0.7634, 0.8727], ["Hf", 0.4106, 0.7501, 0.8759], ["N", 0.8071, 0.1404, 0.9632], ["O", 0.4909, 0.4926, 0.9634], ["Tb", 0.9978, 0.2796, 0.8002], ["N", 0.3427, 0.1166, 0.6916], ["N", 0.7806, 0.7388, 0.8382], ["O", 0.6737, 0.8485, 0.635], ["Tb", 0.5686, 0.7017, 0.8155], ["O", 0.0021, 0.025, 0.9658], ["O", 0.1432, 0.3195, 0.9649], ["Tb", 0.9378, 0.8891, 0.808], ["O", 0.492, 0.0032, 0.9639], ["O", 0.4593, 0.5726, 0.6913], ["N", 0.6231, 0.2739, 0.6374], ["Tb", 0.1996, 0.8609, 0.7322], ["O", 0.8744, 0.6997, 0.9019], ["Tb", 0.811, 0.4355, 0.6629], ["O", 0.1809, 0.3406, 0.6355], ["N", 0.5089, 0.9585, 0.906], ["O", 0.1681, 0.8384, 0.9642], ["Tb", 0.9313, 0.2748, 0.7299], ["Hf", 0.3279, 0.8588, 0.934], ["Tb", 0.249, 0.6104, 0.7678], ["O", 0.2671, 0.6981, 0.7213], ["O", 0.7076, 0.129, 0.7429], ["Hf", 0.0254, 0.8367, 0.6546], ["O", 0.959, 0.4027, 0.6914], ["Hf", 0.5853, 0.9471, 0.7683], ["O", 0.2035, 0.8549, 0.6348], ["Tb", 0.4324, 0.0512, 0.6541], ["O", 0.8053, 0.4682, 0.8083], ["N", 0.4411, 0.3245, 0.7474], ["Tb", 0.0074, 0.3684, 0.8739], ["Tb", 0.5313, 0.6942, 0.943], ["O", 0.1411, 0.3053, 0.9068], ["O", 0.7036, 0.8444, 0.9662], ["N", 0.6525, 0.3211, 0.9592], ["Tb", 0.4543, 0.3103, 0.9348], ["O", 0.9448, 0.5319, 0.8669], ["N", 0.5337, 0.1186, 0.8246], ["Tb", 0.161, 0.4981, 0.9363], ["O", 0.3187, 0.1555, 0.9642], ["O", 0.2075, 0.3059, 0.695], ["Hf", 0.9753, 0.1688, 0.9368], ["O", 0.4168, 0.0052, 0.7561], ["O", 0.3117, 0.1823, 0.802], ["Hf", 0.9047, 0.5596, 0.7725], ["O", 0.3619, 0.2586, 0.8693], ["N", 0.9872, 0.9945, 0.6393], ["O", 0.4997, 0.4974, 0.6326], ["N", 0.0242, 0.8614, 0.6974], ["O", 0.3323, 0.6655, 0.6374], ["N", 0.5435, 0.4705, 0.8189], ["Tb", 0.833, 0.4876, 0.9295], ["N", 0.2519, 0.4135, 0.791], ["O", 0.3712, 0.5804, 0.8466], ["N", 0.335, 0.6881, 0.9613]]}, "definitions": "The barrier for holes is the channel's valence edge less the insulator's, and that for electrons is the insulator's conduction edge less the channel's. By our own rule, the glass's valence edge passes over one filled level for every 20 anions, which in oxides usually puts it 0.2 to 0.7 eV under the highest, and with nitrogen can put it further. Its conduction edge passes over up to as many empty levels that are spread over fewer than ten atoms.", "run_times": ["r²SCAN and HSE06 on the channel's crystal in our DFT code (8 atoms): 8 s on 16 vCPUs (Intel Xeon).", "melt, quench and vibrations of the glass with PET-MAD, 6 runs (97 atoms): 1,606 to 2,038 s each on 4 vCPUs (AMD EPYC).", "r²SCAN relaxation of the glass in our DFT code, 6 runs (97 atoms): 397 to 690 s each on 16 vCPUs (AMD EPYC, Intel Xeon).", "levels of the glass in our DFT code, once with HSE06 and twice with dielectric-dependent PBE0, 6 runs (97 atoms): 275 to 906 s each on 16 vCPUs (AMD EPYC, Intel Xeon).", "melt and quench of the insulator on the channel with PET-MAD, 10 runs (276 atoms): 806 to 1,476 s each on 16 vCPUs (AMD EPYC, Intel Xeon).", "r²SCAN relaxation of the stack in our DFT code, 10 runs (372 atoms): 258 to 613 s each on 16 vCPUs (AMD EPYC, Intel Xeon)."]}